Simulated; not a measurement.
{"formula": "C18H48GeSi4", "space_group": "R3", "property": "Bader charges", "method": {"name": "r²SCAN+rVV10, with Bader's analysis of the density", "program": "our DFT code", "known_error": "In our tests on over 100 crystals, our DFT code's and VASP's mean charges of an element differed by 0.01 e in the median, and by about 0.3 e at most, in perchlorates, where our DFT code's match a calculation with all the electrons."}, "notes": ["Sites are numbered by element in the order of the structure's list, and are given only where an element's atoms differ by 0.05 e or more.", "A Bader charge is not an oxidation state: in a salt it's usually smaller, and in an alloy it also counts how the atoms share the space.", "Our own script averages the atoms' charges, and gives any maximum of the density on a bond between two like atoms of a non-metal or metalloid to those atoms.", "The remaining notes are on the crystal's structure and ground state.", "In a crystal of molecules, the gap in r²SCAN+rVV10 was typically 35 to 45% narrower than by G₀W₀ in our tests."], "values": {"mean_charges_e": {"Ge": 1.02, "Si": 1.63, "C": -0.44, "H": 0.01}, "charges_of_unlike_sites_e": {"Si1": -0.11, "Si2": 2.2, "C1": -0.3, "C2": -0.77, "C3": -0.77, "C4": -0.01, "C5": -0.77, "C6": -0.02}, "mean_basin_volumes_Å3": {"Ge": 14.7, "Si": 12.0, "C": 11.8, "H": 7.2}}, "structure": {"cell": {"a": 14.268, "c": 10.678}, "sites": [["Ge", "3a", 0, 0, -0.0027], ["Si", "3a", 0, 0, 0.2229], ["Si", "9b", 0.0598, 0.8864, 0.3083], ["C", "9b", 0.0229, 0.1422, 0.9378], ["C", "9b", 0.0281, 0.8661, 0.4805], ["C", "9b", 0.0515, 0.2622, 0.2898], ["C", "9b", 0.055, 0.1662, 0.8002], ["C", "9b", 0.0856, 0.6717, 0.9036], ["C", "9b", 0.1833, 0.4387, 0.6316], ["H", "9b", -0.0062, 0.1051, 0.7386], ["H", "9b", -0.008, 0.4299, 0.999], ["H", "9b", 0.0147, 0.7483, 0.138], ["H", "9b", 0.0088, 0.642, 0.9535], ["H", "9b", 0.0401, 0.2753, 0.1915], ["H", "9b", 0.0385, 0.8681, 0.7794], ["H", "9b", 0.0554, 0.9422, 0.53], ["H", "9b", 0.0689, 0.8261, 0.5223], ["H", "9b", 0.0635, 0.2443, 0.7737], ["H", "9b", 0.0896, 0.2028, 0.9951], ["H", "9b", 0.1057, 0.4118, 1.0028], ["H", "9b", 0.1045, 0.3715, 0.6028], ["H", "9b", 0.1309, 0.7598, 0.9125], ["H", "9b", 0.1854, 0.1267, 0.4972], ["H", "9b", 0.194, 0.4287, 0.7309], ["H", "9b", 0.185, 0.7547, 0.5807]], "relaxed_in": "r²SCAN+rVV10", "starting_structure": "a measured one from the Crystallography Open Database"}, "ground_state": {"method": "r²SCAN+rVV10", "program": "our DFT code", "energy_above_hull_meV_per_atom": 71, "magnetic_order": "none"}, "run_times": {"this_property": ["Our DFT code, r²SCAN+rVV10 single point with Bader charges (71 atoms, 80 k-points): 35 s on 16 vCPUs (AMD EPYC)."]}}